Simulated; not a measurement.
{"formula": "CuHg2AlS4", "space_group": "I-4", "property": "refractive index and optical absorption", "method": {"name": "r²SCAN by independent particles, moved to HSE06's gap, without excitons, local fields, phonons or spin–orbit coupling", "program": "dft", "known_error": "In our tests on 54 crystals with direct gaps over 1.2 eV, it missed the refractive index measured below the gap by 3% on average, while Abbe numbers were about a quarter too high, and absorption near the edge was often only half the measured."}, "notes": ["The onsets share the error of HSE06's gap. In our tests on 80 compounds of Cu or Ag, HSE06 missed the measured gap by 0.35 eV on average, and was usually too narrow.", "The remaining notes are on the crystal's structure and ground state.", "r²SCAN puts Cu's and Ag's filled d levels too high, so such a compound's gap is typically 0.6 to 1.1 eV too narrow, and can close."], "caution": "Some of these results are doubtful; see the notes after them.", "structure": {"cell": {"a": 5.647, "c": 10.941}, "sites": [["Cu", "2a", 0, 0, 0], ["Hg", "2b", 0, 0, 0.5], ["Hg", "2c", 0, 0.5, 0.25], ["Al", "2d", 0, 0.5, 0.75], ["S", "8g", 0.2056, 0.2531, 0.8745]], "relaxed_in": "r²SCAN", "starting_structure": "a calculated one from the Alexandria database"}, "values": {"refractive_index_at_long_wavelengths": 2.68, "electronic_permittivity": 7.16, "refractive_index_at_589_nm": 2.85, "refractive_index_at_589_nm_by_polarisation": {"across c": 2.88, "along c": 2.79}, "birefringence_at_long_wavelengths": 0.1, "birefringence_at_589_nm": 0.088, "abbe_number": null, "onset_of_direct_absorption_at_1_per_μm_eV": 1.36, "onset_above_band_gap_eV": 0.02, "onset_of_direct_absorption_at_10_per_μm_eV": 2.67, "direct_absorption_at_589_nm_per_μm": 6.8, "efficiency_of_an_ideal_solar_cell_0.5_μm_thick_by_direct_absorption_percent": 32.5}, "ground_state": {"method": "r²SCAN", "program": "dft", "energy_above_hull_meV_per_atom": 16, "magnetic_order": "none"}, "notes_on_the_results": {"notes": ["Every transition is moved up by 0.84 eV, which makes the least direct gap 1.34 eV, as in HSE06. That is also its band gap.", "The transition across r²SCAN's least direct gap, at Γ, is allowed: its Kane energy 2|p|²/m is 2.7 eV, as a mean over polarisations (4.0 across c and 0.00 along c). That is summed over the 2 transitions within about 0.03 eV of the lowest. Another strong transition lies only 0.10 eV higher, and isn't counted.", "Some polarisation reaches 1 per μm at 1.34 eV, and at 1.45 eV all of them do, a spread of 0.10 eV. By axis, it is first reached at 1.34 eV across c and 1.45 eV along c.", "Up to 8 eV, the mean ε₂, smoothed, has peaks of 6.0 at 3.1 eV, 7.0 at 6.0 eV and 7.5 at 7.4 eV.", "Light of 589 nm lies above the direct gap, so the index there is the real part of a complex one, which we haven't tested and which can change fast with the wavelength. The mean index rises by 0.1098 from 656 to 486 nm, for an Abbe number of 16.8, which doesn't count, since the crystal absorbs at or near those wavelengths.", "Sunlight (AM1.5G) offers 35.1 mA/cm² above the band gap of 1.34 eV, of which a film 500 nm thick on a mirror, with no reflection at its front, absorbs 34.0. With only the radiative loss of a perfect absorber with that gap, a film's efficiency would be 32.5%. That is as uncertain as the absorption near the edge.", "The shift exceeds the gap that it corrects, so the strength of the absorption near the edge is uncertain. If p, d or f levels of Hg form a band edge, spin–orbit coupling mixes them, which can shrink the spread between polarisations."]}, "run_times": {"this_property": ["HSE06 single point with band energies (8 atoms, 5×5×5 k-mesh, bands at 1 k-point): 37 s on 16 vCPUs (AMD EPYC).", "r²SCAN single point with independent-particle optics, 2 runs (8 atoms, 200 k-points): 20 s (1 k-point for the optics, 11 empty bands) and 2.9 min (34 empty bands) on 4 vCPUs.", "Together these used 23 vCPU-minutes."]}}